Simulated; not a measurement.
{"formula": "Rb3NaCo2Br8", "space_group": "P-3m1", "property": "refractive index and optical absorption", "method": {"name": "r²SCAN+U+rVV10 by independent particles, moved to HSE06's gap, without excitons, local fields, phonons or spin–orbit coupling", "program": "dft", "known_error": "We have no test on magnets, and in our tests on 54 other crystals with direct gaps over 1.2 eV, it missed the refractive index measured below the gap by 3% on average."}, "notes": ["In a magnet one shift for all transitions is crude, and those within an ion's own shell, which colour many such crystals, are missing.", "The onsets share the error of HSE06's gap. In our tests on 44 magnetic insulators of 3d metals, HSE06 missed the measured gap, mostly an edge of absorption, by 0.7 eV on average, and was usually too wide.", "The remaining notes are on the crystal's structure and ground state.", "In our tests on five chlorides and bromides, the gap in r²SCAN with a U was up to 1.5 eV too narrow.", "r²SCAN+U+rVV10 can choose the wrong magnetic order, or give one to a crystal that really has none."], "caution": "Some of these results are doubtful; see the notes after them.", "structure": {"cell": {"a": 7.557, "c": 9.529}, "sites": [["Rb", "1a", 0, 0, 0], ["Rb", "2d", "1/3", "2/3", 0.3856], ["Na", "1b", 0, 0, 0.5], ["Co", "2d", "1/3", "2/3", 0.7967], ["Br", "2d", "1/3", "2/3", 0.044], ["Br", "6i", 0.1656, 0.8344, 0.6919]], "relaxed_in": "r²SCAN+U+rVV10 (U = 2.3 eV on Co)", "starting_structure": "a calculated one from the Alexandria database"}, "values": {"refractive_index_at_long_wavelengths": 1.7, "electronic_permittivity": 2.88, "refractive_index_at_589_nm": 1.73, "refractive_index_at_589_nm_by_polarisation": {"across c": 1.72, "along c": 1.75}, "birefringence_at_long_wavelengths": 0.033, "birefringence_at_589_nm": 0.036, "abbe_number": 31, "onset_of_direct_absorption_at_1_per_μm_eV": 4.25, "onset_above_band_gap_eV": 0.13, "onset_of_direct_absorption_at_10_per_μm_eV": 4.51, "direct_absorption_at_589_nm_per_μm": 0, "efficiency_of_an_ideal_solar_cell_0.5_μm_thick_by_direct_absorption_percent": 0.0}, "ground_state": {"method": "r²SCAN+U+rVV10", "program": "dft", "energy_above_hull_meV_per_atom": 38, "magnetic_order": "antiferromagnetic"}, "notes_on_the_results": {"notes": ["Every transition is moved up by 0.98 eV, which makes the least direct gap 4.16 eV, as in HSE06. The band gap in HSE06 is 4.12 eV, and without phonons nothing is absorbed between the two.", "The transition across r²SCAN+U+rVV10's least direct gap is forbidden or nearly so: its Kane energy 2|p|²/m is under 0.01 eV. The first transition at that point whose mean Kane energy is 1 eV or more lies 1.88 eV higher.", "Some polarisation reaches 1 per μm at 4.23 eV, and at 4.35 eV all of them do, a spread of 0.11 eV. By axis, it is first reached at 4.24 eV across c and 4.34 eV along c. In between, the strongest absorption falls back to 1.7 per μm, at 4.34 eV.", "Up to 11 eV, the mean ε₂, smoothed by 0.1 eV, has peaks of 1.1 at 4.6 eV and 4.5 at 9.8 eV.", "The order of its spins splits polarisations that the given structure makes alike, so the spread of the onsets is unsure, and the birefringence may owe something to that order."]}, "run_times": {"this_property": ["HSE06 single point with band energies (28 atoms, 8 k-points, bands at 5 k-points, spin-polarised): 1.8 min on 32 vCPUs (Intel Xeon).", "r²SCAN+U+rVV10 single point with independent-particle optics (28 atoms, 72 k-points, 307 bands, k·p interpolation between the k-points, spin-polarised): 8.8 min on 16 vCPUs (Intel Xeon).", "r²SCAN+U+rVV10 single point with independent-particle optics (28 atoms, 72 k-points, 1 k-point for the optics, 85 empty bands, spin-polarised): 2.1 min on 16 vCPUs (Intel Xeon).", "Together these used 3.9 vCPU-hours."]}}